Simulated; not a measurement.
{"formula": "RbPuMo2O8", "space_group": "P-3m1", "property": "magnetic ground state among collinear orders", "method": {"name": "r²SCAN+U (U = 1 eV on Pu and 2.7 eV on Mo)", "program": "dft", "known_error": "Our tests don't give its error for the magnetic order of a compound of Np or Pu, and it can choose the wrong order, or give one to a crystal that really has none."}, "notes": ["The moments are spins alone, and a site's is that within a sphere whose radius is about 0.4 of its atom's shortest bond.", "The values with spin–orbit coupling rest on a further run, with no atom moved and the spins started along c. All the others leave it out. A small change in an actinide's spin doesn't show that the coupling matters little.", "The moments on plutonium are the spins alone, without the orbital moment, which opposes the spin and is usually as large or larger. The real moments on plutonium, and their order, may be quite different, or they may vanish. With five 5f electrons plutonium's real moment is about 1 μB at most, and with six it is zero, so a larger spin here doesn't mean a larger real moment.", "With spin–orbit coupling a gap in r²SCAN+U is usually too narrow, so it needn't be nearer the real one than the gap without."], "caution": "Some of these results are doubtful; see the notes after them.", "structure": {"cell": {"a": 6, "c": 7.902}, "sites": [["Rb", "1a", 0, 0, 0], ["Pu", "1b", 0, 0, 0.5], ["Mo", "2d", "1/3", "2/3", 0.2341], ["O", "2d", "1/3", "2/3", 0.0161], ["O", "6i", 0.1712, 0.8288, 0.3085]], "relaxed_in": "r²SCAN+U (U = 1 eV on Pu and 2.7 eV on Mo)", "starting_structure": "a calculated one from the Alexandria database"}, "values": {"magnetic_order": "ferromagnetic", "kind_of_order_is_decided_in_this_method": false, "net_moment_μB_per_formula_unit": 5.0, "magnetisation_T": 0.24, "site_moments_μB": {"Pu": 4.37}, "with_spin_orbit": {"sizes_of_spin_moments_μB": {"Pu": 4.21}, "net_spin_moment_μB_per_formula_unit": 4.86}, "without_it_on_the_same_k_points": {"sizes_of_spin_moments_μB": {"Pu": 4.37}, "net_spin_moment_μB_per_formula_unit": 5.0}, "list_of_orders": [{"order": "spins opposed in none of the Pu–Pu pairs at 6.00 Å and all at 7.90 Å", "energy_meV_per_magnetic_atom": -0.8}, {"order": "parallel spins", "energy_meV_per_magnetic_atom": 0}, {"order": "spins opposed in 2/3 of the Pu–Pu pairs at 6.00 Å and none at 7.90 Å", "energy_meV_per_magnetic_atom": 0.5}, {"order": "spins opposed in 2/3 of the Pu–Pu pairs at 6.00 Å and all at 7.90 Å", "energy_meV_per_magnetic_atom": 0.6}]}, "ground_state": {"method": "r²SCAN+U", "program": "dft", "energy_above_hull_meV_per_atom": 42}, "notes_on_the_results": {"notes": ["By their coarse meshes of k-points, the list's energies can be several meV off.", "The magnetic order is undecided, since the lowest states are too close to rank with confidence. One of them has opposed spins and no net moment, and the values are for another.", "This is the lowest state found from six collinear starts. The list's distances and energies, per Pu, are from rougher runs with fewer k-points, on the structure relaxed from parallel spins. With the full k-points, and relaxed only where that promised a gain, the best other state lies within 0.1 meV per Pu of it. In the rougher runs, an opposed order at +0.6 meV per Pu has a gap in r²SCAN+U that is 0.09 eV wider than parallel spins'.", "An order of the f orbitals strains the crystal by up to 0.2%, which is averaged out in the structure that is given.", "The electrons with a U may settle in several states, and this is the lowest that a search found in this cell. The orbitals with a U have less symmetry than the starting structure, and the atoms were free to follow."]}}